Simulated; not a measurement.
{"formula": "Tl3LaSb2Te6", "space_group": "C2/m", "property": "Bader charges", "method": {"name": "r²SCAN+rVV10, with Bader's analysis of the density", "program": "our DFT code", "known_error": "In our tests on over 100 crystals, our DFT code's and VASP's mean charges of an element differed by 0.01 e in the median, and by about 0.3 e at most, in perchlorates, where our DFT code's match a calculation with all the electrons."}, "notes": ["A Bader charge is not an oxidation state: in a salt it's usually smaller, and in an alloy it also counts how the atoms share the space.", "Our own script averages the atoms' charges, and gives any maximum of the density on a bond between two like atoms of a non-metal or metalloid to those atoms.", "The values leave out spin–orbit coupling.", "The remaining notes are on the crystal's structure and ground state.", "Without spin–orbit coupling, a narrow gap in r²SCAN+rVV10 of a compound of Sb, Te, Hg or Tl can be too wide as well as too narrow.", "With spin–orbit coupling a gap in r²SCAN+rVV10 is usually too narrow, so it needn't be nearer the real one than the gap without."], "structure": {"cell": {"a": 7.837, "b": 13.518, "c": 8.293, "beta": 108.22}, "sites": [["Tl", "2a", 0, 0, 0], ["Tl", "4g", 0, 0.3392, 0], ["La", "2d", 0, 0.5, 0.5], ["Sb", "4h", 0, 0.1668, 0.5], ["Te", "4i", 0.2254, 0, 0.7165], ["Te", "8j", 0.248, 0.3271, 0.7232]], "relaxed_in": "r²SCAN+rVV10", "starting_structure": "a calculated one from the Alexandria database"}, "values": {"mean_charges_e": {"Tl": 0.45, "La": 1.71, "Sb": 0.68, "Te": -0.74}, "mean_basin_volumes_Å3": {"Tl": 32.0, "La": 24.0, "Sb": 25.7, "Te": 41.0}}, "ground_state": {"method": "r²SCAN+rVV10", "program": "our DFT code", "energy_above_hull_meV_per_atom": 19, "magnetic_order": "none"}, "repeats": [{"of": "Bader's analysis", "report": ["The program critic2 divided VASP's r²SCAN+rVV10 density of our DFT code's structure among the atoms by Bader's method.", "Bader charges, in e, as each element's mean: Tl +0.44, La +1.69, Sb +0.67 and Te −0.73."]}], "run_times": {"this_property": ["Our DFT code, r²SCAN+rVV10 single point with Bader charges (12 atoms, 100 k-points): 13 s on 16 vCPUs (Intel Xeon)."]}}